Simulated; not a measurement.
{"film": "NiSi2", "face": "NiSi₂(111)", "precursor": "Ni(iPr-dad)2", "co_reactants": ["SiH3CH3"], "abbreviations": {"iPr-dad": "1,4-diisopropyl-1,4-diazabutadiene, C8H16N2"}, "about": "A calculated cycle of thermal atomic layer deposition (ALD), in growth on one face of the film itself, so it says nothing of nucleation on another material. Its values are calculated, and use a measurement only where they say so. The precursor and the process may never have been tried, and volatility wasn't calculated. * marks an adsorbed species, (g) a gas and (s) a solid. Formulas show which atoms are joined, and no multiple bonds.", "caveat": "In rev-vdW-DF2's tests of this slab with Cl, CO and an adatom, a finer k-mesh than the energies' moved an energy of adsorption by up to 0.02 eV (2.5%), a wider cell (where the site was the same) by 0.009 eV (1.1%), and more held layers by 0.01 eV (1.2%), where the percentages are of those energies' mean size.", "series": ["Thermal ALD on NiSi₂(111) with SiH3CH3, in which the metal's precursor changes", "Thermal ALD on NiSi₂(111) from Ni(iPr-dad)2, in which the co-reactant changes", "Thermal ALD from Ni(iPr-dad)2 and SiH3CH3, in which the film or its face changes"], "conditions": "Ni(iPr-dad)2 at 10 Pa for 2 s, then SiH3CH3 at 100 Pa for 10 s, each followed by 5 s in vacuum.", "method": {"slab": "The slab was cut from the crystal at rev-vdW-DF2's lattice (a = 5.437 Å), and is 10.9 Å thick, with its lowest 50% of atoms held and Si outermost. In rev-vdW-DF2 it had the lowest surface energy of 18 endings of 9 low-index faces that aren't polar, each in its smallest cell, at chemical potentials midway between those of the film's equilibria with its two neighbouring solids.", "dft": "Plane-wave PAW DFT in our DFT code. Each adsorbed fragment and each step was calculated alone on a slab about 11 to 14 Å wide. Learned potentials proposed poses and paths, and rev-vdW-DF2 gave the structures and the adsorbates' harmonic vibrations. r²SCAN+rVV10, optB88-vdW and RPBE are single points on those. optB88-vdW is close kin to rev-vdW-DF2, so their agreement shows little. RPBE has no dispersion, and can leave a molecule unbound on those structures, which acts as a false barrier to its landing, so its kinetics means little for bulky precursors.", "network": "The steps were listed by rule: the loss of each ligand, the scissions of small fragments, chosen transfers of H and of ligands, and the ways to volatile products. A step outside that list may be faster. A metal complex or silane that any of our cycles doses is taken only in the pose in which it lands, even where a step makes it on the face. Some have a form that is lower by 0.2 to about 2 eV, so such a step can be far too slow. A larger ligand breaks down only by the one or two routes that a rough search with the learned potential PET-MAD found easiest, and takes H in one order. That choice matters: for one Ru precursor, adding other cycles' carbon fragments cut the growth 7 to 600 times, and the precursor's own deposition thousands of times.", "rates": "Harmonic transition-state theory, on the adsorbates' own modes less a saddle's lowest, with those under 50 cm⁻¹ raised to that, and ideal gases with their full entropy. There's no tunnelling, and equivalent paths count once. Diffusion and a molecule's landing in its adsorbed state are assumed to have no barrier. An atom joins or leaves a solid, with no barrier, as a bare adatom. On a flat face a lone one usually lies well above the solid, so the last ligand may leave more easily at a real step or island. A metal atom can also do so with one of the face's O, as at a kink, and in a further run with one halogen. Either can give etching, which may or may not be real. Where DFT's layers of a compound film's own elements, or of Al or Zn, gather into islands, atoms also pass straight between those and the solids, which can speed etching as well as growth, though a step's values are a lone adatom's. Other atoms first have to leave theirs.", "simulation": "Our own mean-field rate equations, with 15 sites a nm² and nothing fitted to measurements, ran from the clean face for up to 100 cycles. Residues can go on building up for thousands, so even a growth that isn't marked as still changing may later fall, or stop. By-products never return, one with a metal, Si or B but no C or H leaves no faster than its vapour pressure in that functional allows (where it isn't also a reactant, and the calculated solids and 100 Pa of O2 can make it up; RPBE's is often many powers of ten above the others', and can give false etching), and the face keeps its structure. In a cycle, residues stay on top and block the face, and a solid that their chemical potentials favour is only noted. The precursor was also run by itself, on the steps that all its cycles on this face share, and once more with its metal's carbides, nitrides, oxides and phosphides free to grow and one atomic layer of the film within reach. Any carbon of its own can also become graphite, with no barrier, in a third such run, and in no other. In those three its own O, and its N except on a nitride, are crowded as its other fragments are. No other solid has a surface of its own, so the model can miss the growth of an oxide that ends a real window. The cycles ended sooner only where they repeated exactly, or were very slow to integrate. Any others are marked as still changing if their deposit varied by over 5% plus 0.005 atoms a nm² in the last 30, unless they swing. A swing's mean can depend on the time steps. The metal and each calculated compound of the film's two elements can grow, with no barrier to nucleation or to mixing, though a bare metal atom reaches a compound only through its pure solid, and one atomic layer of the earlier film can react in each cycle, or in the whole of a reactant's run by itself. Many windows rest on that depth. Si or B that nothing takes up stays adsorbed, so its dose limits itself by assumption. Bare foreign adatoms that are under 1e-20 a site name no solid, unless the face also holds islands of them, or bare carbon chains.", "crowding": "A fragment's binding weakens as in DFT's layers of it, or of one with the same two or more atoms other than H, and steeply beyond the densest, which a small cell can make too sharp for a large ligand. Any other, and NH3, is raised by the layer's spreading pressure times its van der Waals footprint, and if it's volatile by at most its binding. Any attraction in DFT's layers is left out, unless single atoms gather into islands. A gas with a calculated vapour pressure counts as volatile above 1e-4 Pa, a sharp switch that can itself start or stop the growth. Only this cycle's own layers lend their curves, so another cycle on this face may crowd the same fragment differently. A molecule that may lie on top of the layer takes almost no room, so one that evaporates slowly can pile up past a layer. A metal complex's saddle is raised as its reactants are, and any other by the mean of its two sides. There are no hydrogen bonds between unlike species, so NH3 and H2O are hindered too much. In 5678 of our rev-vdW-DF2 calculations of a fragment or a saddle in a layer of another, made after this rule was chosen, the mean rise was 0.52 eV, and 0.80 eV by this rule, whose mean error was 0.50 eV (77% of the rises' mean size). 40% of those layers were of O, CO, Cl or F, and 75% on pure metals. A full layer can jam, since a step's products need their whole size in it, which can give a false lack of growth. Growth can be very sensitive to those sizes: making one residue 7% smaller cut one cycle's a hundredfold, and giving fragments that differ only in H their own sizes, in place of one, moved some onsets by over 200 K, in several functionals alike. The model also assumes that H crowds only H, that bare metal atoms crowd only each other, that a co-reactant's own O, N, halogen, Si, B, Al or Zn species crowd only each other (but for O beside a halide or oxide precursor), and that all the rest crowd each other. In DFT's layers those groups do crowd each other. The assumption stands in for a real layer's defects and for reactions on top of it, so the groups' amounts can add up to more than a real face holds. One further run has a single group. Where a layer was calculated in two cells, and its lone fragment binds more strongly in the wider one than in the narrower, that gain is left out, as is any smaller repulsion."}, "checks_against_measurements": ["This model missed our pass mark against published processes (70% of each outcome right, and temperatures within 50 K, better than guessing their median and 75% in order). So did an earlier version, whose cases guided its changes. It ran at its own doses, on flat faces, and is fitted to no case, but wasn't built blind to any. Growth counted, self-limited or not, at any temperature that the paper tried, unless one foreign solid stayed favoured. The figures are rev-vdW-DF2's. Its new cases are too few for a pass. Of 6 processes that grew the metal, it grew it in 3, but all of those are just old cases with one more dose. In 6 that grew an oxide or a nitride, it grew no metal, but nothing else either. For 7 precursors, its temperatures of decomposition were a mean 219 K from the published ones (42% of the absolute temperature; +162 K with its sign), or 120 K (23%; +40 K) if their carbon can become graphite, against 85 K for guessing their median. Many of the published ones are only upper bounds, and one is disputed. On the old cases, which are no test of the changes, it grew the metal in 19 of the 24 that did (RPBE in 4, and rev-vdW-DF2 in 2 if every adsorbate crowds every other), and wrongly in 3 of the 11 that didn't. It was off by 78 K (16%; +58 K) in 18 lowest reported temperatures of growth, against 47 K for guessing, and by 267 K (50%; +255 K) in 8 of decomposition, or 126 K (24%; +37 K) with graphite, against 86 K. Temperatures outside 50 to 650 °C count as those ends, and without graphite 9 of the 15 precursors didn't decompose below 650 °C. Most of the processes that grew the metal burn the ligands of Ru, Rh or Ir, and none confirms the model's growth from a chloride, or of a silicide or an aluminide.", "Against the tabulated enthalpies of 26 whole reactions of 12 precursors (halides, carbonyls and RuO₄), for each molecule of precursor, the mean absolute error was 1.57 eV (47% of the mean size) in rev-vdW-DF2, 1.59 (47%) in r²SCAN+rVV10, 1.94 (57%) in optB88-vdW and 1.76 (52%) in RPBE. Every one was too far uphill in every method, so the methods' spread doesn't show this error. VASP repeated three of them in all but RPBE, and was a further 0.05 to 0.36 eV uphill (2% to 13% of the error). In rev-vdW-DF2, 93 differences between them of over 0.3 eV (5.1 on average) were 15% off, and 95% had the right sign. So rev-vdW-DF2 missed our pass mark (0.5 eV and 15%). For 3 that burn two precursors' ligands, the mean absolute error was 5.53 eV (8.9% of the mean size) in rev-vdW-DF2, 4.46 (7.1%) in r²SCAN+rVV10, 5.67 (9.1%) in optB88-vdW and 4.88 (7.8%) in RPBE. So rev-vdW-DF2 missed our pass mark (the same).", "Against 15 barriers of small molecules on Ru, Rh, Ir and NiAl, derived from measurements (three are those of functionals that match molecular beams, one of them RPBE), the mean absolute error was 0.41 eV (46% of the mean size) in rev-vdW-DF2, 0.50 (55%) in r²SCAN+rVV10, 0.35 (39%) in optB88-vdW and 0.16 (18%) in RPBE. On average rev-vdW-DF2 put the 7 from the gas 0.56 eV (77%) too low, the 5 splittings on the surface 0.29 eV (31%) too low and the 3 recombinations 0.28 eV (22%) too high. In rev-vdW-DF2, 29 differences between them of over 0.2 eV (0.87 on average) were 58% off, and 86% had the right sign. So rev-vdW-DF2 missed our pass mark (0.2 eV and 25%, with differences under 50% off and 85% right in sign). RPBE met it. Trends between faces are barely tested. No measured case had a halogen, a precursor or a large ligand, or was on Mo or a silicide.", "Against 9 binding energies of H, O and small molecules on Ru, Rh and Ir, derived from measurements, the mean absolute error was 0.33 eV (29% of the mean size) in rev-vdW-DF2, 0.49 (43%) in r²SCAN+rVV10, 0.33 (29%) in optB88-vdW and 0.29 (25%) in RPBE. In rev-vdW-DF2, all of them were too strong. RPBE's error is mostly that of NH₃ and two alkanes, which it binds too weakly or not at all. In rev-vdW-DF2, 7 differences between them of over 0.2 eV (0.61 on average) were 25% off, and 100% had the right sign. So rev-vdW-DF2 missed our pass mark (0.2 eV and 25%, with differences under 50% off and 85% right in sign). Trends between faces are barely tested. No measured case had a halogen, a precursor or a large ligand, or was on Mo or a compound."], "this_network": {"fragments": 81, "steps": {"with a saddle": 110, "with no saddle on their lowest proposed path": 2, "with an estimated top": 2}, "layers": 16}, "how_steps_are_given": "Each functional's list is the reaction energy and the barrier (electronic, in eV), and log10 of the rate constant per second at 200, 300 and 400 °C. All are for the bare face, and count from reactants that lie apart, so crowding changes them. A rate is the constant times each reactant's coverage, and a landing's is for one site at its dose's pressure. The bonds and the prefactor are rev-vdW-DF2's, and the prefactor goes with the electronic barrier at 300 °C. The lists of fastest steps rank only scissions, chosen transfers and desorption, and not additions or most other reverse steps, which may be faster.", "cycle": {"simulation": "rev-vdW-DF2's at 375 °C", "outcome": "unlimited growth, with solid C favoured", "its last cycle's balance for each Ni atom, to two figures, without traces but with side reactions, which an endless supply of gas can make huge": "Ni(iPr-dad)2(g) + 2 SiH3CH3(g) → NiSi2(s) + 1.7 CH3C(CH2)NH2(g) + 2.1 CH2CNH(g) + 2.6 C2H4(g) + 1.5 C2H2(g) + 0.24 HCN(g) + 5.7 H2(g) + 0.27 CH3(g)", "route": "One closed route along that cycle's net flows, for one unit of NiSi2. Others run beside it, so its net reaction needn't be the balance.", "net": {"reaction": "Ni(iPr-dad)2(g) + 2 SiH3CH3(g) → NiSi2(s) + 8/3 CH3C(CH2)NH2(g) + 4/3 CH2CNH(g) + 11/3 C2H4(g) + 10/3 H2(g)", "electronic energy, and free energy at 200, 300 and 400 °C with each gas at 1 bar, in eV": {"rev-vdW-DF2": [5.34, -1.31, -2.56, -3.81], "r²SCAN+rVV10": [5.84, -0.81, -2.06, -3.3], "optB88-vdW": [5.7, -0.95, -2.2, -3.44], "RPBE": [3.42, -3.23, -4.48, -5.73]}, "agreement": "The functionals agree on the sign at 300 °C, where they differ by up to 2.42 eV, or 86% of its mean size.", "by_other_methods": {"about": "Enthalpy at 298 K, partly from measurement. The gases and the solid's free atoms are in each method, in Gaussians, with rev-vdW-DF2's vibrations. The atoms condense by their elements' measured enthalpies of sublimation (CRC Handbook, 2000), and a compound forms from its elements in rev-vdW-DF2. It has no spin–orbit coupling, whose lowering of a heavy atom would put deposition further downhill. No rate or simulation uses it. Against the tabulated enthalpies of 12 reductions of gaseous halides and oxides by H₂, the mean absolute error was 0.46 eV (20% of the mean size) in ωB97M-V, 0.55 (23%) in ωB97M(2) and 0.35 (15%) in CCSD(T). So ωB97M-V missed our pass mark (0.5 eV and 15%). On the 26 reactions by which the slabs' methods were checked, the mean absolute error was 0.72 eV (21% of the mean size) in ωB97M-V, 0.85 (25%) in ωB97M(2) and 0.32 (9.4%) in CCSD(T). On the 3 that burn ligands, the mean absolute error was 1.68 eV (2.7% of the mean size) in ωB97M-V, 1.68 (2.7%) in ωB97M(2) and 0.32 (2.1%) in CCSD(T) (on the 1 that gave a value). No scored case had Rh or Ir. The double hybrid ωB97M(2) can break down on Ni and Co complexes: it gives 4.0 eV for Ni(CO)4 → Ni + 4 CO, over twice CCSD(T)'s 1.9. No scored case had Co.", "enthalpy_at_25_°C_eV": {"ωB97M-V": 4.31, "ωB97M(2)": 4.99}}}, "doses": [{"dose": "Ni(iPr-dad)2", "sum": "Ni(iPr-dad)2(g) + 2 Si* → NiSi2(s) + 8/3 CH3C(CH2)NH2(g) + 4/3 CH2C(CH2)N* + 2 C2H4(g)", "steps": [{"step": "Ni(iPr-dad)2(g) → Ni(iPr-dad)2*", "rev-vdW-DF2": [-1.28, 0.0, 3.6, 3.6, 3.6], "r²SCAN+rVV10": [-1.39, 0.0, 3.6, 3.6, 3.6], "optB88-vdW": [-1.49, 0.0, 3.6, 3.6, 3.6], "RPBE": [0.45, 0.45, -7.7, -6.6, -5.9]}, {"step": "Ni(iPr-dad)2* → Ni(iPr-dad)* + iPr-dad*", "note": "Its top isn't a converged saddle, but is held where a learned potential's was.", "rev-vdW-DF2": [-3.21, 0.69, 5.2, 6.5, 7.4], "r²SCAN+rVV10": [-3.64, 0.8, 4.0, 5.5, 6.6], "optB88-vdW": [-3.08, 0.62, 6.0, 7.1, 7.9], "RPBE": [-2.38, 0.96, 2.4, 4.2, 5.4], "log10_prefactor": 12.6}, {"step": "Ni(iPr-dad)* → Ni* + iPr-dad*", "rev-vdW-DF2": [-0.31, 0.65, 5.8, 7.0, 7.8], "r²SCAN+rVV10": [-0.31, 0.77, 4.5, 5.9, 6.9], "optB88-vdW": [-0.37, 0.61, 6.3, 7.4, 8.1], "RPBE": [-0.56, 0.46, 7.9, 8.7, 9.3], "bonds_at_the_saddle": "Ni–N 2.71 Å", "log10_prefactor": 12.7}, {"step": "iPr-dad* → CH3CH(CH3)NCHCNCH(CH3)CH3* + H*", "times": "2", "rev-vdW-DF2": [0.47, 1.18, 2.1, 4.0, 5.3], "r²SCAN+rVV10": [0.42, 1.18, 2.1, 4.0, 5.4], "optB88-vdW": [0.55, 1.3, 0.8, 2.9, 4.4], "RPBE": [0.62, 1.32, 0.6, 2.7, 4.3], "bonds_at_the_saddle": "C–H 1.48 Å", "log10_prefactor": 14.4}, {"step": "CH3CH(CH3)NCHCNCH(CH3)CH3* → CH3CH(CH3)NCHCNC(CH3)CH3* + H*", "times": "2", "rev-vdW-DF2": [0.33, 0.66, 7.3, 8.3, 9.0], "r²SCAN+rVV10": [0.28, 0.67, 7.3, 8.3, 9.0], "optB88-vdW": [0.33, 0.69, 7.0, 8.0, 8.8], "RPBE": [0.43, 0.74, 6.5, 7.6, 8.4], "bonds_at_the_saddle": "C–H 1.66 Å", "log10_prefactor": 14.1}, {"step": "CH3CH(CH3)NCHCNC(CH3)CH3* → CH3CH(CH3)NCHCNC(CH2)CH3* + H*", "times": "2", "rev-vdW-DF2": [-0.1, 0.8, 6.6, 7.9, 8.8], "r²SCAN+rVV10": [-0.3, 0.8, 6.6, 7.9, 8.8], "optB88-vdW": [-0.14, 0.8, 6.6, 7.8, 8.8], "RPBE": [-0.14, 0.78, 6.8, 8.0, 8.9], "bonds_at_the_saddle": "C–H 1.56 Å", "log10_prefactor": 14.9}, {"step": "CH3CH(CH3)NCHCNC(CH2)CH3* → CH3CH(CH3)NCHC* + CH3C(CH2)N*", "times": "2", "rev-vdW-DF2": [-0.04, 1.01, 2.7, 4.5, 5.8], "r²SCAN+rVV10": [0.01, 1.08, 1.9, 3.9, 5.2], "optB88-vdW": [-0.08, 0.98, 3.0, 4.7, 6.0], "RPBE": [-0.1, 1.05, 2.3, 4.1, 5.5], "bonds_at_the_saddle": "N–C 1.99 Å", "log10_prefactor": 13.4}, {"step": "CH3CH(CH3)NCHC* → CH3C(CH3)NCHC* + H*", "times": "2", "rev-vdW-DF2": [0.86, 1.31, 0.4, 2.5, 4.1], "r²SCAN+rVV10": [0.79, 1.34, 0.1, 2.3, 3.8], "optB88-vdW": [0.87, 1.34, 0.1, 2.3, 3.8], "RPBE": [0.88, 1.49, -1.5, 1.0, 2.7], "bonds_at_the_saddle": "C–H 1.78 Å", "log10_prefactor": 14.1}, {"step": "CH3C(CH3)NCHC* → CH3C(CH2)NCHC* + H*", "times": "2", "rev-vdW-DF2": [0.01, 0.57, 7.3, 8.1, 8.7], "r²SCAN+rVV10": [-0.08, 0.56, 7.5, 8.3, 8.8], "optB88-vdW": [-0.02, 0.58, 7.3, 8.1, 8.7], "RPBE": [0.2, 0.71, 5.9, 6.9, 7.7], "bonds_at_the_saddle": "C–H 1.61 Å", "log10_prefactor": 13.2}, {"step": "CH3C(CH2)NCHC* → CH2C(CH2)NCHC* + H*", "times": "2", "rev-vdW-DF2": [-0.27, 0.67, 6.4, 7.4, 8.1], "r²SCAN+rVV10": [-0.43, 0.65, 6.7, 7.6, 8.3], "optB88-vdW": [-0.26, 0.71, 6.0, 7.1, 7.9], "RPBE": [-0.14, 0.83, 4.7, 6.0, 7.0], "bonds_at_the_saddle": "C–H 1.65 Å", "log10_prefactor": 13.3}, {"step": "CH2C(CH2)NCHC* → CH2C(CH2)N* + CHC*", "times": "2", "rev-vdW-DF2": [0.5, 1.46, -0.8, 1.8, 3.7], "r²SCAN+rVV10": [0.45, 1.45, -0.7, 1.9, 3.8], "optB88-vdW": [0.41, 1.36, 0.3, 2.7, 4.5], "RPBE": [0.34, 1.43, -0.5, 2.1, 3.9], "bonds_at_the_saddle": "C–N 2.22 Å", "log10_prefactor": 14.7}, {"step": "CH2C(CH2)N* + H* → CH2C(CH2)NH*", "times": "2/3", "rev-vdW-DF2": [-0.43, 0.92, 3.6, 5.2, 6.4], "r²SCAN+rVV10": [-0.38, 1.05, 2.2, 4.0, 5.4], "optB88-vdW": [-0.35, 1.03, 2.4, 4.2, 5.5], "RPBE": [-0.44, 1.01, 2.6, 4.4, 5.7], "bonds_at_the_saddle": "N–H 1.66 Å", "log10_prefactor": 13.3}, {"step": "CH2C(CH2)NH* + H* → CH2C(CH2)NH2*", "times": "2/3", "rev-vdW-DF2": [0.28, 1.07, 2.4, 4.3, 5.7], "r²SCAN+rVV10": [0.37, 1.17, 1.3, 3.4, 4.9], "optB88-vdW": [0.33, 1.1, 2.1, 4.1, 5.5], "RPBE": [0.22, 1.0, 3.1, 4.9, 6.2], "bonds_at_the_saddle": "N–H 1.49 Å", "log10_prefactor": 13.7}, {"step": "CH2C(CH2)NH2* + H* → CH3C(CH2)NH2*", "times": "2/3", "rev-vdW-DF2": [0.27, 0.87, 5.1, 6.6, 7.7], "r²SCAN+rVV10": [0.41, 1.0, 3.7, 5.4, 6.7], "optB88-vdW": [0.29, 0.87, 5.1, 6.6, 7.7], "RPBE": [0.12, 0.76, 6.2, 7.5, 8.5], "bonds_at_the_saddle": "C–H 1.66 Å", "log10_prefactor": 14.2}, {"step": "CH3C(CH2)N* + H* → CH3C(CH2)NH*", "times": "2", "rev-vdW-DF2": [-0.18, 1.08, 2.1, 4.0, 5.4], "r²SCAN+rVV10": [-0.07, 1.23, 0.6, 2.8, 4.3], "optB88-vdW": [-0.14, 1.14, 1.6, 3.6, 5.0], "RPBE": [-0.31, 1.14, 1.5, 3.5, 4.9], "bonds_at_the_saddle": "N–H 1.50 Å", "log10_prefactor": 13.6}, {"step": "CH3C(CH2)NH* + H* → CH3C(CH2)NH2*", "times": "2", "rev-vdW-DF2": [0.32, 0.94, 3.6, 5.3, 6.5], "r²SCAN+rVV10": [0.39, 1.0, 3.0, 4.8, 6.0], "optB88-vdW": [0.38, 0.97, 3.3, 5.1, 6.3], "RPBE": [0.25, 0.87, 4.4, 5.9, 7.0], "bonds_at_the_saddle": "N–H 1.49 Å", "log10_prefactor": 13.6}, {"step": "CH3C(CH2)NH2* → CH3C(CH2)NH2(g)", "times": "8/3", "rev-vdW-DF2": [1.14, 1.14, 5.7, 7.7, 9.0], "r²SCAN+rVV10": [1.33, 1.33, 3.7, 6.0, 7.6], "optB88-vdW": [1.15, 1.15, 5.6, 7.6, 8.9], "RPBE": [0.35, 0.35, 13.0, 13.1, 13.1], "log10_prefactor": 17.7}, {"step": "CHC* + H* → C2H2*", "times": "2", "rev-vdW-DF2": [-0.86, 0.69, 6.3, 7.4, 8.3], "r²SCAN+rVV10": [-0.88, 0.79, 5.2, 6.6, 7.5], "optB88-vdW": [-0.81, 0.75, 5.6, 6.9, 7.8], "RPBE": [-0.79, 0.72, 5.9, 7.1, 8.0], "bonds_at_the_saddle": "C–H 1.50 Å", "log10_prefactor": 13.5}, {"step": "C2H2* + H* → CH2CH*", "times": "2", "rev-vdW-DF2": [-0.37, 1.01, 3.2, 5.0, 6.2], "r²SCAN+rVV10": [-0.29, 1.2, 1.1, 3.3, 4.8], "optB88-vdW": [-0.42, 1.03, 3.0, 4.8, 6.0], "RPBE": [-0.61, 1.0, 3.3, 5.0, 6.3], "bonds_at_the_saddle": "C–H 1.81 Å", "log10_prefactor": 13.8}, {"step": "CH2CH* + H* → C2H4*", "times": "2", "rev-vdW-DF2": [-0.43, 0.95, 2.3, 3.9, 5.1], "r²SCAN+rVV10": [-0.36, 1.05, 1.2, 3.0, 4.3], "optB88-vdW": [-0.38, 1.08, 0.9, 2.8, 4.1], "RPBE": [-0.35, 1.18, -0.2, 1.9, 3.3], "bonds_at_the_saddle": "C–H 1.72 Å", "log10_prefactor": 12.3}, {"step": "C2H4* → C2H4(g)", "times": "2", "rev-vdW-DF2": [1.13, 1.13, 5.5, 7.4, 8.8], "r²SCAN+rVV10": [1.31, 1.31, 3.6, 5.9, 7.5], "optB88-vdW": [1.15, 1.15, 5.3, 7.3, 8.7], "RPBE": [0.57, 0.57, 11.5, 12.4, 13.0], "log10_prefactor": 17.4}, {"step": "Ni* → Ni(s)", "reaction_energy_eV": {"rev-vdW-DF2": 0.28, "r²SCAN+rVV10": 0.28, "optB88-vdW": 0.23, "RPBE": 0.4}}, {"step": "1/2 Ni(s) + Si* → 1/2 NiSi2(s)", "times": "2", "reaction_energy_eV": {"rev-vdW-DF2": -0.59, "r²SCAN+rVV10": -0.73, "optB88-vdW": -0.47, "RPBE": -0.49}}]}, {"dose": "SiH3CH3", "sum": "4/3 CH2C(CH2)N* + 2 SiH3CH3(g) → 4/3 CH2CNH(g) + 5/3 C2H4(g) + 10/3 H2(g) + 2 Si*", "steps": [{"step": "CH2C(CH2)N* → CH2CN* + CH2*", "times": "4/3", "rev-vdW-DF2": [1.21, 1.84, -5.5, -2.2, 0.2], "r²SCAN+rVV10": [1.29, 1.87, -5.9, -2.5, -0.1], "optB88-vdW": [1.2, 1.89, -6.0, -2.6, -0.2], "RPBE": [1.1, 1.9, -6.2, -2.7, -0.3], "bonds_at_the_saddle": "C–C 2.23 Å", "log10_prefactor": 14.0}, {"step": "SiH3CH3(g) → SiH3CH3*", "times": "2", "rev-vdW-DF2": [-0.28, 0.0, 5.1, 5.0, 5.0], "r²SCAN+rVV10": [-0.28, 0.0, 5.1, 5.0, 5.0], "optB88-vdW": [-0.35, 0.0, 5.1, 5.0, 5.0], "RPBE": [0.14, 0.14, 1.3, 1.8, 2.2]}, {"step": "SiH3CH3* → SiH2CH3* + H*", "times": "2", "rev-vdW-DF2": [-0.75, 0.73, 4.8, 6.0, 6.9], "r²SCAN+rVV10": [-0.98, 0.67, 5.4, 6.5, 7.3], "optB88-vdW": [-0.73, 0.81, 3.9, 5.3, 6.3], "RPBE": [-0.61, 0.88, 3.2, 4.7, 5.8], "bonds_at_the_saddle": "Si–H 1.76 Å", "log10_prefactor": 12.5}, {"step": "SiH2CH3* → SiHCH3* + H*", "times": "2", "rev-vdW-DF2": [0.07, 0.76, 4.4, 5.8, 6.7], "r²SCAN+rVV10": [-0.02, 0.85, 3.5, 5.0, 6.1], "optB88-vdW": [0.15, 0.86, 3.4, 4.9, 6.0], "RPBE": [0.12, 0.85, 3.5, 5.0, 6.1], "bonds_at_the_saddle": "Si–H 1.58 Å", "log10_prefactor": 12.5}, {"step": "SiHCH3* → SiCH3* + H*", "times": "2", "rev-vdW-DF2": [-0.04, 0.41, 9.1, 9.8, 10.2], "r²SCAN+rVV10": [-0.09, 0.44, 8.8, 9.5, 10.0], "optB88-vdW": [-0.06, 0.43, 8.9, 9.6, 10.1], "RPBE": [-0.14, 0.37, 9.6, 10.2, 10.6], "bonds_at_the_saddle": "Si–H 2.05 Å", "log10_prefactor": 13.4}, {"step": "SiCH3* → CH3* + Si*", "times": "2", "rev-vdW-DF2": [-0.48, 0.99, 2.5, 4.3, 5.5], "r²SCAN+rVV10": [-0.48, 1.12, 1.2, 3.2, 4.6], "optB88-vdW": [-0.52, 1.01, 2.3, 4.1, 5.4], "RPBE": [-0.39, 1.1, 1.3, 3.3, 4.7], "bonds_at_the_saddle": "C–Si 2.22 Å", "log10_prefactor": 13.0}, {"step": "CH3* → CH2* + H*", "times": "2", "rev-vdW-DF2": [1.03, 1.88, -6.0, -2.8, -0.5], "r²SCAN+rVV10": [1.08, 2.01, -7.5, -4.0, -1.6], "optB88-vdW": [1.02, 1.93, -6.6, -3.3, -1.0], "RPBE": [1.15, 2.03, -7.7, -4.2, -1.7], "bonds_at_the_saddle": "C–H 1.75 Å", "log10_prefactor": 13.7}, {"step": "CH2CN* + H* → CH2CNH*", "times": "4/3", "rev-vdW-DF2": [-0.42, 1.15, 1.0, 3.0, 4.4], "r²SCAN+rVV10": [-0.38, 1.33, -0.9, 1.4, 3.1], "optB88-vdW": [-0.31, 1.21, 0.3, 2.4, 4.0], "RPBE": [-0.18, 1.32, -0.9, 1.5, 3.1], "bonds_at_the_saddle": "N–H 1.49 Å", "log10_prefactor": 13.1}, {"step": "CH2CNH* → CH2CNH(g)", "times": "4/3", "rev-vdW-DF2": [2.02, 2.02, -2.1, 1.5, 4.0], "r²SCAN+rVV10": [2.26, 2.26, -4.6, -0.6, 2.3], "optB88-vdW": [1.98, 1.98, -1.7, 1.8, 4.3], "RPBE": [1.14, 1.14, 7.4, 9.3, 10.7], "log10_prefactor": 19.3}, {"step": "2 CH2* → C2H4*", "times": "5/3", "rev-vdW-DF2": [-0.92, 0.74, 4.8, 6.2, 7.2], "r²SCAN+rVV10": [-0.96, 0.72, 5.0, 6.4, 7.4], "optB88-vdW": [-0.93, 0.76, 4.7, 6.1, 7.1], "RPBE": [-1.06, 0.73, 4.9, 6.3, 7.3], "bonds_at_the_saddle": "C–C 2.28 Å", "log10_prefactor": 12.8}, {"step": "C2H4* → C2H4(g)", "times": "5/3", "values": "as above"}, {"step": "2 H* → H2*", "times": "10/3", "rev-vdW-DF2": [0.52, 1.32, 0.0, 2.3, 3.9], "r²SCAN+rVV10": [0.79, 1.58, -2.8, 0.0, 1.9], "optB88-vdW": [0.54, 1.36, -0.5, 1.9, 3.5], "RPBE": [0.45, 1.36, -0.5, 1.9, 3.5], "bonds_at_the_saddle": "H–H 1.08 Å", "log10_prefactor": 13.9}, {"step": "H2* → H2(g)", "times": "10/3", "rev-vdW-DF2": [0.05, 0.05, 11.3, 11.2, 11.1], "r²SCAN+rVV10": [0.04, 0.04, 11.4, 11.3, 11.2], "optB88-vdW": [0.06, 0.06, 11.1, 11.1, 11.0], "RPBE": [-0.02, 0.0, 12.0, 11.8, 11.6], "log10_prefactor": 11.6}]}]}, "competing_reactions": {"fastest_steps_of_each_reactant_and_ligand": {"Ni(iPr-dad)2*": [{"step": "Ni(iPr-dad)2* → Ni(iPr-dad)2(g)", "rev-vdW-DF2": [1.28, 1.28, 5.9, 8.1, 9.6], "r²SCAN+rVV10": [1.39, 1.39, 4.7, 7.1, 8.8], "optB88-vdW": [1.49, 1.49, 3.6, 6.2, 8.0], "RPBE": [-0.45, 0.0, 13.0, 13.1, 13.1], "log10_prefactor": 19.3}, {"step": "Ni(iPr-dad)2* → Ni(iPr-dad)* + iPr-dad*", "values": "as above"}, {"step": "Ni(iPr-dad)2* → Ni(CH3CH(CH3)NCHCNCH(CH3)CH3)(iPr-dad)* + H*", "rev-vdW-DF2": [-2.12, 1.25, 1.0, 3.1, 4.5], "r²SCAN+rVV10": [-2.51, 1.27, 0.9, 2.9, 4.4], "optB88-vdW": [-2.08, 1.31, 0.4, 2.6, 4.1], "RPBE": [-1.0, 1.23, 1.2, 3.2, 4.7], "bonds_at_the_saddle": "C–H 1.60 Å", "log10_prefactor": 14.1}], "SiH3CH3*": [{"step": "SiH3CH3* → SiH3CH3(g)", "rev-vdW-DF2": [0.28, 0.28, 12.3, 12.6, 12.8], "r²SCAN+rVV10": [0.28, 0.28, 12.3, 12.6, 12.8], "optB88-vdW": [0.35, 0.35, 11.6, 12.0, 12.3], "RPBE": [-0.14, 0.0, 13.0, 13.1, 13.1], "log10_prefactor": 15.1}, {"step": "SiH3CH3* → SiH2CH3* + H*", "values": "as above"}, {"step": "SiH3CH3* → SiH3* + CH3*", "rev-vdW-DF2": [-0.86, 1.59, -5.0, -2.1, 0.0], "r²SCAN+rVV10": [-1.09, 1.58, -4.8, -2.0, 0.0], "optB88-vdW": [-0.84, 1.68, -5.9, -2.8, -0.7], "RPBE": [-0.67, 1.82, -7.4, -4.1, -1.8], "bonds_at_the_saddle": "C–Si 2.27 Å", "log10_prefactor": 11.9}], "iPr-dad*": [{"step": "iPr-dad* → CH3CH(CH3)NCHCNCH(CH3)CH3* + H*", "values": "as above"}, {"step": "iPr-dad* → CH3CH(CH3)NCHCH* + CH3CH(CH3)N*", "rev-vdW-DF2": [0.41, 1.45, -2.2, 0.3, 2.2], "r²SCAN+rVV10": [0.54, 1.55, -3.3, -0.6, 1.4], "optB88-vdW": [0.35, 1.46, -2.3, 0.3, 2.1], "RPBE": [0.41, 1.61, -4.0, -1.1, 0.9], "bonds_at_the_saddle": "C–N 2.00 Å", "log10_prefactor": 13.1}, {"step": "iPr-dad* → iPr-dad(g)", "rev-vdW-DF2": [2.68, 2.68, -8.4, -3.6, -0.2], "r²SCAN+rVV10": [2.99, 2.99, -11.7, -6.3, -2.6], "optB88-vdW": [2.84, 2.84, -10.0, -5.0, -1.4], "RPBE": [0.89, 0.89, 10.7, 12.1, 13.1], "log10_prefactor": 20.0}]}, "the_precursor_alone": {"about": "One dose and purge of the precursor on the clean face at 400 °C, in rev-vdW-DF2's simulation.", "gases_given_off_less_taken_up_per_nm2": {"H2(g)": 2.1, "C2H4(g)": 1.6, "CH3C(CH2)NH2(g)": 1.5, "C2H2(g)": 1.0, "Ni(iPr-dad)2(g)": -1.0, "CH2CNH(g)": 0.98, "HCN(g)": 0.31}, "left_on_each_nm2": {"Si*": 1.5, "CH2C(CH2)N*": 1.1, "CH3*": 0.68, "CHCN*": 0.24}, "one_of_its_routes": "NiSi2(s) + Ni(iPr-dad)2(g) → 2 NiSi(s) + 2 CH3C(CH2)NH2(g) + 2 CH2C(CH2)N* + 2 C2H2(g) + 3 H2(g)", "steps": [{"step": "Ni(iPr-dad)2(g) → Ni(iPr-dad)2*", "values": "as above"}, {"step": "Ni(iPr-dad)2* → Ni(iPr-dad)* + iPr-dad*", "values": "as above"}, {"step": "Ni(iPr-dad)* → Ni* + iPr-dad*", "values": "as above"}, {"step": "iPr-dad* → CH3CH(CH3)NCHCNCH(CH3)CH3* + H*", "times": "2", "values": "as above"}, {"step": "CH3CH(CH3)NCHCNCH(CH3)CH3* → CH3CH(CH3)NCHCNC(CH3)CH3* + H*", "times": "2", "values": "as above"}, {"step": "CH3CH(CH3)NCHCNC(CH3)CH3* → CH3CH(CH3)NCHCNC(CH2)CH3* + H*", "times": "2", "values": "as above"}, {"step": "CH3CH(CH3)NCHCNC(CH2)CH3* → CH3CH(CH3)NCHC* + CH3C(CH2)N*", "times": "2", "values": "as above"}, {"step": "CH3CH(CH3)NCHC* → CH3C(CH3)NCHC* + H*", "times": "2", "values": "as above"}, {"step": "CH3C(CH3)NCHC* → CH3C(CH2)NCHC* + H*", "times": "2", "values": "as above"}, {"step": "CH3C(CH2)NCHC* → CH2C(CH2)NCHC* + H*", "times": "2", "values": "as above"}, {"step": "CH2C(CH2)NCHC* → CH2C(CH2)N* + CHC*", "times": "2", "values": "as above"}, {"step": "CH3C(CH2)N* + H* → CH3C(CH2)NH*", "times": "2", "values": "as above"}, {"step": "CH3C(CH2)NH* + H* → CH3C(CH2)NH2*", "times": "2", "values": "as above"}, {"step": "CH3C(CH2)NH2* → CH3C(CH2)NH2(g)", "times": "2", "values": "as above"}, {"step": "CHC* + H* → C2H2*", "times": "2", "values": "as above"}, {"step": "C2H2* → C2H2(g)", "times": "2", "rev-vdW-DF2": [1.91, 1.91, -2.3, 1.1, 3.5], "r²SCAN+rVV10": [2.12, 2.12, -4.6, -0.8, 1.9], "optB88-vdW": [1.86, 1.86, -1.7, 1.6, 3.9], "RPBE": [1.28, 1.28, 4.4, 6.7, 8.2], "log10_prefactor": 17.9}, {"step": "2 H* → H2*", "times": "3", "values": "as above"}, {"step": "H2* → H2(g)", "times": "3", "values": "as above"}, {"step": "Ni* → Ni(s)", "values": "as above"}, {"step": "NiSi2(s) → NiSi(s) + Si*", "times": "2", "reaction_energy_eV": {"rev-vdW-DF2": 0.1, "r²SCAN+rVV10": 0.3, "optB88-vdW": -0.01, "RPBE": 0.04}}, {"step": "1/2 Ni(s) + Si* → 1/2 NiSi2(s)", "times": "2", "values": "as above"}]}, "by_thermodynamics": {"about": "Each reactant's most favourable overall reaction by itself or with the film, whatever its rate, among the calculated solids and this network's gases, by rev-vdW-DF2's free energy at 300 °C.", "Ni(iPr-dad)2": {"reaction": "20 NiSi2(s) + Ni(iPr-dad)2(g) → Si3N4(s) + 21 NiSi(s) + 16 SiC(s) + 16 H2(g)", "electronic energy, and free energy at 200, 300 and 400 °C with each gas at 1 bar, in eV": {"rev-vdW-DF2": [-14.26, -24.87, -26.33, -27.83], "r²SCAN+rVV10": [-13.74, -24.35, -25.81, -27.31], "optB88-vdW": [-16.44, -27.04, -28.51, -30.01], "RPBE": [-8.1, -18.71, -20.17, -21.67]}, "agreement": "The functionals agree on the sign at 300 °C, where they differ by up to 8.34 eV, or 33% of its mean size."}, "SiH3CH3": {"reaction": "SiH3CH3(g) → SiC(s) + 3 H2(g)", "electronic energy, and free energy at 200, 300 and 400 °C with each gas at 1 bar, in eV": {"rev-vdW-DF2": [-0.01, -1.2, -1.38, -1.57], "r²SCAN+rVV10": [0.08, -1.11, -1.29, -1.48], "optB88-vdW": [0.03, -1.17, -1.35, -1.53], "RPBE": [0.6, -0.59, -0.77, -0.96]}, "agreement": "The functionals agree on the sign at 300 °C, where they differ by up to 0.61 eV, or 51% of its mean size."}}, "decomposition_in_the_gas": {"method": "Single points in Gaussian bases in our DFT code, on PBE0-D3(BJ) structures, for the single steps that a search with the learned potential OrbMol-v2 found likeliest. Saddles have transition-state theory's rates, and bonds that break without one a ceiling, from rejoining at every collision. The rates are for 10 Pa of the vapour in 100 Pa of N2, and are forward ones alone, so less is lost where the products rejoin. Surfaces, chains and routes of several steps aren't counted, and can be far faster. Against 5 measured rates of silanes' and aluminium alkyls' eliminations at high pressure, the rates were off by a mean factor of 18.1 in ωB97M-V, 19.8 in PBE0-D3(BJ) and 86.0 in r²SCAN-D4. As free-energy barriers, in ωB97M-V, 8 differences between them of over 0.2 eV (0.68 on average) were 29% off, and 100% had the right sign. So ωB97M-V missed our pass mark (tenfold, with differences under 50% off and 85% right in sign). No transition metal's rate was checked, nor the slowing at low pressure. These rates aren't in the simulation.", "Ni(iPr-dad)2": {"fastest_at_400_°C": "Ni(iPr-dad)2 → Ni(iPr-dad) + iPr-dad", "doubts": ["Some of these results are doubtful; see the notes after them."], "log10 of a ceiling on the calculated channels' forward rate per second at 200, 300 and 400 °C": {"ωB97M-V": [-4.8, -0.2, 3.0], "PBE0-D3(BJ)": [-4.6, -0.4, 2.6], "r²SCAN-D4": [-3.1, 0.8, 3.5], "ωB97M(2)": [-3.0, 1.3, 4.3]}, "notes_on_the_results": {"doubts": ["The fastest channel, Ni(iPr-dad)2 → Ni(iPr-dad) + iPr-dad, needs a change of spin, so its real rate may be lower by many powers of ten."]}}, "SiH3CH3": {"fastest_at_400_°C": "SiH3CH3 → SiHCH3 + H2", "doubts": ["This molecule is one of the check's. At 915 °C and high pressure, ωB97M-V's rate for single molecules is 1.8 times too slow."], "log10 of the calculated channels' forward rate per second at 200, 300 and 400 °C": {"ωB97M-V": [-14.1, -9.2, -5.7], "PBE0-D3(BJ)": [-12.9, -8.2, -4.9], "r²SCAN-D4": [-12.6, -7.9, -4.7], "ωB97M(2)": [-15.1, -10.0, -6.4], "CCSD(T)": [-14.6, -9.5, -6.0]}}}}, "simulated_growth": {"about": "Simulated every 25 °C. Growth is the metal's atoms a nm² in the last cycle, and counts from 0.15. It's unlimited, as in chemical vapour deposition, if it's over 30 or if a dose of the precursor by itself still deposits over a quarter as much after 200 to 1,900 s of it, on the shared steps, which lack any traps or routes that this cycle's add. That deposit may then still be changing, by tenfold or more. What one reactant deposits otherwise is named at about that share, and etching is a net loss of the metal. Such rates assume an endless supply of gas. Self-limited growth needn't be saturated, since the cycle may clear the residues that stop a reactant by itself. A window is where growth is self-limited, the metal's share of the deposit is within 9 at.% of the film's, the precursor doesn't go on depositing with its residues, and no foreign solid is named. One is named only if it's favoured at the end of every dose (in unlimited growth, of the precursor's), among the elements and the incomplete set of compounds, nearly all binary, that were calculated. The face also has to hold over one atom a nm² of each of its foreign elements, even if only in whole ligands, so a solid may be favoured within a window too. Of several, the one that gains most for each of its atoms is named, though another may be more stable. All four functionals put every checked deposition from a halide, a carbonyl or RuO4 too far uphill, by about half of its enthalpy's mean size, so a lack of growth, or etching, may be false even where they agree.", "doubt": "Any metal from the precursor by itself grows at this compound face's rates, though it would soon cover the face, so such growth may be false. The precursor's carbon has no sink in the model's main runs, so any that stays shuts the face, and limits the growth by assumption. A lack of deposition by the precursor alone, or a window's upper end, is therefore no sign that it's stable. In the other limit, if its carbon can also become graphite with no barrier, which may be too easy, the precursor alone first goes on depositing at 400 °C in rev-vdW-DF2. Only bare C atoms and chains become graphite, so any other fragments can jam the face, and delay that by over 100 K. Near or below the simulated amounts of CH3*, DFT's layers rebuild the face or react, so their saturation is unsure, and a real face may go on reacting.", "rev-vdW-DF2": {"outcomes": {"50 to 175 °C": "no growth of NiSi2", "200 to 350 °C": "no growth of NiSi2, with solid C favoured", "375 to 600 °C": "unlimited growth, with solid C favoured", "625 to 650 °C": "unlimited growth"}, "°C": [100, 150, 200, 250, 300, 350, 400], "Ni in a cycle": [0, 0, 0, 0, 0.011, 0.097, 0.44], "Si in a cycle": [0.0071, 0, 0, 0, 0.022, 0.2, 0.89], "Ni from the precursor alone, with no sink for its carbon": [0, 0, 0, 0, 0, 0.023, 0.32], "Ni from the precursor alone, if its residues can form solids, and its carbon graphite, with no barrier": [0, 0, 0, 0, 0, 0.024, 0.33], "C left in broken ligands by its first dose": [1.6, 4.6, 11, 9.9, 8.2, 7.3, 4.5], "at_350_°C_where_the_cycles_give_no_growth": {"left_on_each_nm2": {"Si*": 16, "CH3*": 1.8, "CH2C(CH2)N*": 0.99, "CH2C(CH2)NH*": 0.07}, "most_limiting_step": "2 CH2* → C2H4*, in the dose and purge of SiH3CH3. Its barrier on the bare face is 0.74 eV. Made ten times faster both ways, it raises the growth a few cycles later from 0.097 to 0.2, the most of 32 tried that pile up no residue. Over the last 20 of 200 more cycles the mean growth is 0.2 with that haste, and 0.097 without."}}, "r²SCAN+rVV10": {"outcomes": {"50 to 225 °C": "no growth of NiSi2", "250 to 325 °C": "no growth of NiSi2, with solid SiC favoured", "350 to 400 °C": "no growth of NiSi2, with solid C favoured", "425 to 650 °C": "unlimited growth, with solid C favoured"}, "°C": [100, 150, 200, 250, 300, 350, 400], "Ni in a cycle": [0, 0, 0, 0, 0, 0.014, 0.14], "Si in a cycle": [0, 0, 0, 0, 0, 0.028, 0.28], "Ni from the precursor alone, with no sink for its carbon": [0, 0, 0, 0, 0, 0, 0.011], "Ni from the precursor alone, if its residues can form solids, and its carbon graphite, with no barrier": [0, 0, 0, 0, 0, 0, 0], "C left in broken ligands by its first dose": [4.3, 7.6, 12, 10, 8.6, 7.5, 6.5], "at_400_°C_where_the_cycles_give_no_growth": {"left_on_each_nm2": {"Si*": 16, "CH3*": 1.5, "CH2C(CH2)N*": 0.64, "CHCN*": 0.13}, "most_limiting_step": "CH3* → CH3(g), in the dose and purge of SiH3CH3. Its barrier on the bare face is 2.71 eV. Made ten times faster both ways, it raises the growth a few cycles later from 0.14 to 0.35, the most of 34 tried that pile up no residue. Over the last 20 of 200 more cycles the mean growth is 0.35 with that haste, and 0.14 without."}}, "optB88-vdW": {"outcomes": {"50 to 150 °C": "no growth of NiSi2", "175 °C": "no growth of NiSi2, with solid Si3N4 favoured", "200 °C": "no growth of NiSi2, with solid SiC favoured", "225 to 350 °C": "no growth of NiSi2, with solid C favoured", "375 to 475 °C": "unlimited growth, with solid C favoured", "500 to 650 °C": "unlimited growth, off the film's composition, with solid C favoured"}, "°C": [100, 150, 200, 250, 300, 350, 400], "Ni in a cycle": [0, 0, 0, 0, 0.0062, 0.12, 0.83], "Si in a cycle": [0, 0.012, 0.033, 0, 0.012, 0.24, 1.5], "Ni from the precursor alone, with no sink for its carbon": [0, 0, 0, 0, 0, 0.023, 0.54], "Ni from the precursor alone, if its residues can form solids, and its carbon graphite, with no barrier": [0, 0, 0, 0, 0, 0.025, 0.58], "still_changing_in_the_last_cycle": "200 to 225 and 300 to 325 °C", "C left in broken ligands by its first dose": [0.22, 3.7, 10, 10, 10, 11, 7.7], "at_350_°C_where_the_cycles_give_no_growth": {"left_on_each_nm2": {"Si*": 11, "CH2C(CH2)N*": 2.2, "CH3*": 1.7, "CHCN*": 0.081}, "most_limiting_step": "CH2C(CH2)NH2* + H* → CH3C(CH2)NH2*, in the dose and purge of Ni(iPr-dad)2. Its barrier on the bare face is 0.87 eV. Made ten times faster both ways, it raises the growth a few cycles later from 0.12 to 0.29, the most of 32 tried that pile up no residue. Over the last 20 of 200 more cycles the mean growth is 0.3 with that haste, and 0.12 without."}}, "RPBE": {"outcomes": {"50 to 650 °C": "no growth of NiSi2"}, "°C": [100, 150, 200, 250, 300, 350, 400], "Ni in a cycle": [0, 0, 0, 0, 0, 0, 0], "Si in a cycle": [0, 0, 0, 0, 0, 0, 0], "Ni from the precursor alone, with no sink for its carbon": [0, 0, 0, 0, 0, 0, 0], "Ni from the precursor alone, if its residues can form solids, and its carbon graphite, with no barrier": [0, 0, 0, 0, 0, 0, 0], "still_changing_in_the_last_cycle": "600 to 625 °C", "C left in broken ligands by its first dose": [0, 0, 0, 0, 0, 0, 0], "at_400_°C_where_the_cycles_give_no_growth": {"left_on_each_nm2": {"Si*": 1.5}, "most_limiting_step": "SiH3CH3* → SiH2CH3* + H*, in the dose and purge of SiH3CH3. Its barrier on the bare face is 0.88 eV. Made ten times faster both ways, it raises the growth a few cycles later from 9.2e-08 to 9.4e-07, the most of 9 tried that pile up no residue. Over the last 20 of 200 more cycles the mean growth is 1.5e-06 with that haste, and 9.7e-08 without."}}, "rev-vdW-DF2, if every adsorbate crowds every other": {"50 to 150 °C": "no growth of NiSi2", "175 °C": "no growth of NiSi2, with solid C favoured", "200 °C": "no growth of NiSi2, with solid Si3N4 favoured", "225 to 350 °C": "no growth of NiSi2, with solid C favoured", "375 to 425 °C": "no growth of NiSi2", "450 to 650 °C": "no growth of NiSi2; the precursor by itself deposits more if its residues can form Ni3C (which is unstable to its elements at 300 °C, and so stands for an impure film)"}}, "one_simulated_cycle": {"about": "Cycle 100 of rev-vdW-DF2's simulation at 375 °C, on each nm². Only the largest amounts are given.", "doses": [{"dose": "Ni(iPr-dad)2", "gases_given_off_less_taken_up": {"H2(g)": 0.74, "C2H2(g)": 0.33, "C2H4(g)": 0.31, "CH3C(CH2)NH2(g)": 0.3, "Ni(iPr-dad)2(g)": -0.23, "CH2CNH(g)": 0.22, "CH3(g)": 0.023}, "left_after_its_purge": {"Si*": 15, "CH3*": 1.5, "CH2C(CH2)N*": 0.9, "CH2C(CH2)NH*": 0.051}, "change_in_solids": {"NiSi2(s)": 0.23}}, {"dose": "SiH3CH3", "gases_given_off_less_taken_up": {"H2(g)": 0.58, "SiH3CH3(g)": -0.47, "C2H4(g)": 0.3, "CH2CNH(g)": 0.26, "CH3C(CH2)NH2(g)": 0.095, "CH3(g)": 0.041, "HCN(g)": 0.037}, "left_after_its_purge": {"Si*": 15, "CH3*": 1.6, "CH2C(CH2)N*": 0.55}, "change_in_solids": {}}]}, "simulated_window_up_to_400_°C": {"rev-vdW-DF2": "none", "r²SCAN+rVV10": "none", "optB88-vdW": "none", "RPBE": "none", "agreement": "No functional has one.", "rev-vdW-DF2, if every adsorbate crowds every other": "none"}}